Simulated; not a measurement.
{"formula": "SrAgAs", "space_group": "P-62m", "property": "optical response and colour of a metal", "method": {"name": "r²SCAN", "program": "dft", "known_error": "In our tests on 21 metals, its reflectance near 633 nm missed the measured one by 4 percentage points in the median, but by 19 to 28 in copper, TiN and AuAl₂, and in an earlier test by 38 in VN."}, "notes": ["The spectrum is that of independent particles, without local fields or spin–orbit coupling. The free electrons' damping isn't calculated, but taken as 0.1 eV. The transitions between bands are smeared by 0.1 eV, and their lifetimes, which would smooth peaks and dips, are left out.", "A reflectance is a flat surface's at normal incidence, and the colour is that of its mirror reflection in daylight. They and ε are means over polarisations. The film is free-standing and has that mean ε, and the sunlight is AM1.5G. The sphere is far smaller than the wavelength, and a value for a range is a mean over photon energy. The dip is the lowest clear local minimum from 390 to 750 nm, and its place is only rough.", "r²SCAN puts the filled d bands of Ag too high, so any transitions from them begin too low, in a true metal by some tenths of an eV."], "caution": "Some of these results are doubtful; see the notes after them.", "values": {"unscreened_plasma_energy_of_free_electrons_eV": null, "polarisation_of_plasmon_and_onset": "none, as they are those of the mean ε", "lowest_plasmon_eV": null, "interband_onset_eV": null, "reflectance_percent": {"450 nm": 46, "550 nm": 38, "633 nm": 35, "650 nm": 35}, "permittivity_at_633_nm": {"ε1": 13, "ε2": 6.0}, "dip_in_reflectance": {"wavelength_nm": 640, "reflectance_percent": 35}, "interband_ε2": {"0.5 eV": 3.0, "0.75 eV": 3.2, "1 eV": 3.3, "1.25 eV": 3.4, "1.5 eV": 8.1, "2 eV": 6.0, "3 eV": 15, "5 eV": 6.0}, "colour_CIELAB": {"L*": 68, "a*": -1, "b*": -8, "C*": 8}, "sunlight_absorbed_by_an_opaque_piece_percent": 62, "daylight_through_a_10_nm_film_percent": 37, "width_of_hyperbolic_range_eV": 0.0, "absorption_of_a_small_sphere_in_water_um2_per_um3": {"400 to 700 nm": 7.7, "700 to 1350 nm": 2.2}, "mean_interband_ε2_from_800_to_2500_nm": 3.9}, "structure": {"cell": {"a": 7.446, "c": 4.469}, "sites": [["Sr", "3f", 0.4148, 0, 0], ["Ag", "3g", 0.755, 0, 0.5], ["As", "1a", 0, 0, 0], ["As", "2d", "1/3", "2/3", 0.5]], "relaxed_in": "r²SCAN", "starting_structure": "a calculated one from the Open Quantum Materials Database"}, "ground_state": {"method": "r²SCAN", "program": "dft", "energy_above_hull_meV_per_atom": 48, "magnetic_order": "none"}, "notes_on_the_results": {"notes": ["In this method it is a semimetal, whose few free carriers depend on how the Fermi level is smeared. Their plasma energy comes out about 0.2 eV (0.2 across c and 0.3 along c), which is too rough to count as a value, and the plasmon gets none either.", "Up to 8 eV, the mean ε₂ of the transitions between bands has local peaks of 9.1 at 1.6 eV and 17 at 3.3 eV. It is already over 1 at 0.3 eV, the lowest energy that is looked at, so no onset is given.", "At 633 nm, depending on the polarisation, it reflects 38% across c and 29% along c, a contrast of 9 points.", "Between 0.5 and 5 eV, a small sphere of it in water absorbs with its most prominent peak at 1.84 eV, where its cross-section for each volume is 5.6 μm² per μm³ and ε is 5.5 + 8.4i for the polarisation that absorbs most. By 5 eV that cross-section has risen further, to 88. The sphere's plasmon needs ε₁ near −3.5 and a small ε₂.", "From 3.73 eV to 4.59 eV, ε₁ is negative for one polarisation and positive for another, and that is the widest of several such stretches. But to count as hyperbolic it has to be larger in size than ε₂ in both, and no such range is 0.05 eV wide. Within that stretch it comes nearest at 4.24 eV, where ε is −2.3 + 11i across c and 2.0 + 9.5i along c.", "The remaining notes are on the crystal's structure and ground state.", "The crystal lies 48 meV per atom above another structure of this formula, a measured one (COD 7209311) in space group P6_3/mmc.", "The ground state's bands, in r²SCAN, touch or overlap only slightly, and that functional can close a real gap."]}, "run_times": {"this_property": ["r²SCAN single point with independent-particle optics (9 atoms, 200 k-points, 142 bands, k·p interpolation between the k-points): 76 s on 4 vCPUs (AMD EPYC)."]}}